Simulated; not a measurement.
{"formula": "ZnInF4", "space_group": "P1", "property": "refractive index and optical absorption", "method": {"name": "r²SCAN by independent particles, moved to HSE06's gap, without excitons, local fields, phonons or spin–orbit coupling", "program": "dft", "known_error": "In our tests on 54 crystals with direct gaps over 1.2 eV, it missed the refractive index measured below the gap by 3% on average, while Abbe numbers were about a quarter too high, and absorption near the edge was often only half the measured."}, "notes": ["The onsets share the error of HSE06's gap. In our tests on 31 oxides and halides of Zn, Cd, Ga, In, Ge, Sn or Sb, HSE06's gap was nearly always narrower than the measured one, by 0.55 eV on average.", "Coordinates of k are in the reciprocal axes of the conventional cell.", "The remaining notes are on the crystal's structure and ground state.", "The gap of a halide in r²SCAN is typically 25 to 35% too narrow, by our tests."], "structure": {"cell": {"a": 4.912, "b": 4.984, "c": 6.751, "alpha": 110.52, "beta": 101.36, "gamma": 95.63}, "sites": [["Zn", "1a", 0, 0, 0], ["Zn", "1a", 0.4452, 0.4657, 0.9308], ["In", "1a", 0.2564, 0.7707, 0.4523], ["In", "1a", 0.7116, 0.1981, 0.5235], ["F", "1a", 0.087, 0.0814, 0.7273], ["F", "1a", 0.2542, 0.3908, 0.1688], ["F", "1a", 0.3207, 0.4876, 0.6249], ["F", "1a", 0.3525, 0.8372, 0.0688], ["F", "1a", 0.6556, 0.1571, 0.9277], ["F", "1a", 0.8235, 0.5838, 0.8335], ["F", "1a", 0.8379, 0.5246, 0.4128], ["F", "1a", 0.9407, 0.9585, 0.2827]], "relaxed_in": "r²SCAN", "starting_structure": "a calculated one from the Alexandria database"}, "values": {"refractive_index_at_long_wavelengths": 1.76, "electronic_permittivity": 3.09, "refractive_index_at_589_nm": 1.81, "refractive_index_at_589_nm_by_polarisation": {"at 25° from c": 1.72, "at 42° from a": 1.75, "at 46° from b": 1.95}, "birefringence_at_long_wavelengths": 0.171, "birefringence_at_589_nm": 0.233, "abbe_number": 18, "onset_of_direct_absorption_at_1_per_μm_eV": 4.0, "onset_above_band_gap_eV": 0.29, "onset_of_direct_absorption_at_10_per_μm_eV": 4.04, "direct_absorption_at_589_nm_per_μm": 0, "efficiency_of_an_ideal_solar_cell_0.5_μm_thick_by_direct_absorption_percent": 0.0}, "ground_state": {"method": "r²SCAN", "program": "dft", "energy_above_hull_meV_per_atom": 54, "magnetic_order": "none"}, "notes_on_the_results": {"notes": ["Every transition is moved up by 0.71 eV, which makes the least direct gap 4.00 eV, as in HSE06. The band gap in HSE06 is 3.70 eV, and without phonons nothing is absorbed between the two.", "The transition across r²SCAN's least direct gap, at the zone-boundary point k = (0.5, 0, 0), is allowed: its Kane energy 2|p|²/m is 2.36 eV, as a mean over polarisations.", "Some polarisation reaches 1 per μm at 4.00 eV, and at 4.17 eV all of them do, a spread of 0.17 eV. The first polarisation lies at 24° from a and the last at 19° from c, 81° apart.", "Up to 11 eV, the mean ε₂, smoothed by 0.1 eV, has peaks of 4.2 at 4.3 eV, 1.9 at 6.3 eV and 1.9 at 8.0 eV."]}, "run_times": {"this_property": ["HSE06 single point with band energies (12 atoms, 45 k-points, bands at 6 k-points): 21 s on 16 vCPUs (AMD EPYC).", "r²SCAN single point with independent-particle optics (12 atoms, 120 k-points, 60-point k-mesh for the optics, 87 bands, k·p interpolation between the k-points): 67 s on 4 vCPUs (AMD EPYC).", "r²SCAN single point with independent-particle optics (12 atoms, 120 k-points, 1 k-point for the optics, 19 empty bands): 35 s on 4 vCPUs (AMD EPYC).", "Together these used 12 vCPU-minutes."]}}